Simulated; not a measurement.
{"formula": "Ga3AlO6", "space_group": "R-3", "property": "point defect", "of": {"defect": "Al on Ga's site", "site": ["Ga", "6c", 0, 0, 0.0737]}, "method": {"name": "HSE06 supercell at one k-point, with the atoms relaxed from where r²SCAN left them after a search in PBEsol, and corrected for its size, with r²SCAN's changes of energy in a larger supercell of 220 atoms", "program": "VASP 6.6.1, with our DFT code for the band gap and the permittivities, and pydefect 0.10.1 for the correction", "known_error": "This sort of defect wasn't checked systematically, but donors' levels deeper than 0.1 eV were 0.3 eV from measured ones on average, and anion vacancies' 0.5 eV; those tests had no larger supercell and no relaxation in the hybrid."}, "notes": ["An electron that might trap itself beside it wasn't sought. An element's sites are numbered in the order in which the structure lists them.", "The remaining notes are on the crystal's structure and ground state.", "The gap in r²SCAN is typically 20 to 30% too narrow, by our tests."], "caution": "Some of these results are doubtful; see the notes after them.", "structure": {"cell": {"a": 4.929, "c": 26.675}, "sites": [["Ga", "6c", 0, 0, 0.0737], ["Ga", "6c", 0, 0, 0.1784], ["Ga", "6c", 0, 0, 0.3213], ["Al", "6c", 0, 0, 0.4258], ["O", "18f", 0.001, 0.2994, 0.3759], ["O", "18f", 0.0109, 0.6955, 0.1246]], "relaxed_in": "r²SCAN", "starting_structure": "an ordered model of a disordered alloy, made by putting other elements into a structure from the Materials Project or the Crystallography Open Database and relaxing it with the learned potential PET-OMat"}, "values": {"stable_charges": null, "transition_levels": null}, "ground_state": {"method": "r²SCAN", "program": "our DFT code", "energy_above_hull_meV_per_atom": 21, "magnetic_order": "none"}, "notes_on_the_results": {"notes": ["Charges from +2 to −2 were calculated, in a supercell of 80 atoms whose images lie 9.9 Å apart. There, at one mean-value k-point, away from Γ, VASP relaxed 75 defect structures with PBEsol, and then, with r²SCAN, the best at each charge that the defect held. A relaxation stops, often at its first step in the second functional, once it is predicted to gain under 4 meV more in the first or 8 meV in the second, and that gain is counted. One that runs out of steps may have up to 50 meV left. The size correction (after Kumagai and Oba) uses a static permittivity of 11.5 to 16.3 by axis. Each of three sites of Ga had its own search through the charges. The numbers here are for the site Ga1, on which the defect costs least in r²SCAN, to within 0.1 eV, in mid-gap.", "VASP then relaxed the perfect cell and three of the defect's structures in HSE06, on the same lattice. The perfect cell's atoms hardly moved. The valence-band top is the perfect cell's highest level, moved by r²SCAN's step from its k-point to the true top. The gap of 5.29 eV is HSE06's by our DFT code on r²SCAN's structure, plus the 0.01 eV by which relaxing widened it at the cell's k-point.", "With r²SCAN, VASP also relaxed the states that are stable or nearly so in a larger supercell, of 220 atoms whose images lie 13.0 Å apart, and corrected them likewise. That changed their energies by 0.00 eV at +1 and 0.00 eV at 0. HSE06 wasn't run in that cell, and its energies at those charges are given the same changes.", "Its levels in HSE06 aren't settled, since the study in r²SCAN, with self-interaction taken out, traps a hole on it, and the hybrid binds it less than that study does, and by under 0.6 eV if at all, starting from a structure from that study.", "Counting from the valence-band top, the study from r²SCAN's energies, in HSE06's gap of 5.28 eV on r²SCAN's structure, has (+1/0) at 0.74 eV. That study's energy at a charge of +1 isn't plain r²SCAN's, whose self-interaction tends to spread a carrier. The trapped hole's energy is taken from its orbital, as calculated in the same structure without that carrier. Not all of that study's levels are settled.", "These further numbers aren't settled. By HSE06's own states, at +2, +1 and 0, the metastable (+1/0) lies 0.22 eV above the valence-band top, and (+2/0) lies 0.29 eV above the valence-band top."]}, "run_times": {"this_property": ["Our DFT code, r²SCAN single point (20 atoms, 50 k-points): 4 s on 4 vCPUs (AMD EPYC).", "Our DFT code, HSE06 single point with band energies (20 atoms, 32 k-points, bands at 2 k-points): 32 s on 16 vCPUs (AMD EPYC).", "Our DFT code, r²SCAN single point with band energies (20 atoms, 108 k-points, bands at 4 k-points): 10 s on 4 vCPUs (AMD EPYC).", "Our DFT code, r²SCAN DFPT Γ-point phonons, permittivity and Born charges with their ground state (20 atoms, 50 k-points, further k-points of its own for the field's response): 22 s on 16 vCPUs (AMD EPYC).", "pydefect, finite-size charge corrections, 87 runs: 2 to 5 s each on 4 vCPUs, summing to 3.5 min.", "Its runs, timed or not, include those on the perfect crystal, and the semilocal search for the defect's structures."]}}